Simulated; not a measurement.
{"formula": "Y6BiSe3S2", "space_group": "C2/m", "property": "optical response and colour of a metal", "method": {"name": "r²SCAN", "program": "dft", "known_error": "In our tests on 21 metals, its reflectance near 633 nm missed the measured one by 4 percentage points in the median, but by 19 to 28 in copper, TiN and AuAl₂, and in an earlier test by 38 in VN."}, "notes": ["The spectrum is that of independent particles, without local fields or spin–orbit coupling. The free electrons' damping isn't calculated, but taken as 0.1 eV. The transitions between bands are smeared by 0.1 eV, and their lifetimes, which would smooth peaks and dips, are left out.", "A reflectance is a flat surface's at normal incidence, and the colour is that of its mirror reflection in daylight. They and ε are means over polarisations. The film is free-standing and has that mean ε, and the sunlight is AM1.5G. The sphere is far smaller than the wavelength, and a value for a range is a mean over photon energy.", "The lowest plasmon is taken as the first energy at which ε₁ rises through zero with an ε₂ under 2, or under 5 if that zero is sharp. The strongest peak of energy loss can lie far higher. Over 8 eV ε₁ often grazes zero, so the plasmon can be many eV wide, and another zero could have counted. Its energy hasn't been tested against measurement."], "values": {"unscreened_plasma_energy_of_free_electrons_eV": 3.3, "least_unscreened_plasma_energy_over_polarisations_eV": 2.73, "polarisation_of_plasmon_and_onset": "in the direction in which the crystal conducts best", "lowest_plasmon_eV": 16.64, "interband_onset_eV": null, "reflectance_percent": {"450 nm": 23, "550 nm": 27, "633 nm": 47, "650 nm": 51}, "permittivity_at_633_nm": {"ε1": -2.6, "ε2": 4.7}, "interband_ε2": {"0.5 eV": 59, "0.75 eV": 47, "1 eV": 22, "1.25 eV": 13, "1.5 eV": 7.6, "2 eV": 4.5, "3 eV": 4.5, "5 eV": 7.3}, "plasmonic_quality_−ε1/ε2_at_633_nm": 0.55, "colour_CIELAB": {"L*": 62, "a*": 17, "b*": 13, "C*": 21}, "sunlight_absorbed_by_an_opaque_piece_percent": 47, "daylight_through_a_10_nm_film_percent": 65, "width_of_hyperbolic_range_eV": 0.0, "absorption_of_a_small_sphere_in_water_um2_per_um3": {"400 to 700 nm": 30, "700 to 1350 nm": 11}, "mean_interband_ε2_from_800_to_2500_nm": 28}, "structure": {"cell": {"a": 17.842, "b": 4.089, "c": 8.217, "beta": 103.47}, "sites": [["Y", "4i", 0.1733, 0, 0.5728], ["Y", "4i", 0.1745, 0, 0.111], ["Y", "4i", 0.49, 0, 0.7291], ["Bi", "2a", 0, 0, 0], ["Se", "2c", 0, 0, 0.5], ["Se", "4i", 0.3378, 0, 0.1668], ["S", "4i", 0.3314, 0, 0.6614]], "relaxed_in": "r²SCAN", "starting_structure": "a calculated one from the Alexandria database"}, "ground_state": {"method": "r²SCAN", "program": "dft", "energy_above_hull_meV_per_atom": 55, "magnetic_order": "none"}, "notes_on_the_results": {"notes": ["The free electrons' plasma energy is 3.30 eV (4.1 along b, 2.9 at 47° from a and 2.7 at 33° from c). The plasmon is given for light polarised in the direction in which the crystal conducts best. That polarisation's ε₁ first rises through zero at 2.26 eV, but with an ε₂ of 3.0 that is too damped to count as a plasmon. With such a loss a zero counts only if its width is under a fifth of its energy, and this one's width is 0.85 eV. The lowest zero that is sharp, or has little loss, is the plasmon at 16.64 eV.", "Up to 8 eV, the mean ε₂ of the transitions between bands has a local peak of 7.5 at 6.3 eV. For light polarised in the direction in which the crystal conducts best, the ε₂ of the transitions between bands is already over 1 at 0.3 eV, the lowest energy that is looked at, so no onset is given. A clear window, in which it stays under 1 just above the plasmon, is looked for only where the plasmon lies under 5 eV.", "At 633 nm, depending on the polarisation, the reflectance runs from 42 to 49%, a contrast of 7 points.", "Between 0.5 and 5 eV, a small sphere of it in water absorbs with its most prominent peak at 1.95 eV, where its cross-section for each volume is 45 μm² per μm³ and ε is −2.8 + 3.4i for the polarisation that absorbs most. The sphere's plasmon needs ε₁ near −3.5 and a small ε₂.", "From 0.36 eV to 0.72 eV, ε₁ is negative for one polarisation and positive for another, and that is the widest of several such stretches. But to count as hyperbolic it has to be larger in size than ε₂ in both, and no such range is 0.05 eV wide. Within that stretch it comes nearest at 0.44 eV, where ε is −112 + 79i along b and 27 + 75i at 25° from a."]}, "run_times": {"this_property": ["r²SCAN single point with independent-particle optics (12 atoms, 240 k-points, 120-point k-mesh for the optics, 183 bands, k·p interpolation between the k-points): 59 s on 16 vCPUs (AMD EPYC)."]}}